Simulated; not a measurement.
{"formula": "Sr2Au3SnGe4", "space_group": "P-4m2", "property": "Mössbauer parameters", "of": {"nucleus": "119Sn"}, "method": {"name": "r²SCAN", "program": "dft", "known_error": "In our tests its isomer shifts missed 27 measured ones by 0.12 mm/s on average, and its splittings were typically a quarter off, and too large for tin(II)."}, "notes": ["The parameters are for atoms at rest. Velocities are for the γ ray of 23.87 keV. The splitting has the sign of eQVzz, for the excited level's tabulated quadrupole moment Q of −132 mb (Stone, IAEA, INDC(NDS)-0833, 2021).", "The isomer shift is against CaSnO₃ or SnO₂, from the density at the nucleus by a straight line that is fitted to the measured shifts of 27 sites. How well it ranks similar crystals hasn't been tested.", "Spin–orbit coupling is left out, which can move the gradients at and beside Au and Sn. In our tests it moved some heavy elements' by next to nothing, and Bi's in Bi₂Se₃ by over half."], "structure": {"cell": {"a": 4.552, "c": 10.855}, "sites": [["Sr", "2g", 0, 0.5, 0.2622], ["Au", "1a", 0, 0, 0], ["Au", "2g", 0, 0.5, 0.6238], ["Sn", "1b", 0.5, 0.5, 0], ["Ge", "1c", 0.5, 0.5, 0.5], ["Ge", "1d", 0, 0, 0.5], ["Ge", "2g", 0, 0.5, 0.8564]], "relaxed_in": "r²SCAN", "starting_structure": "a calculated one from the Alexandria database"}, "values": {"sites": {"Sn": {"isomer_shift_mm_per_s": 2.37, "quadrupole_splitting_mm_per_s": 1.38, "Vzz_1e21_V_per_m2": -16.7, "asymmetry": 0, "Vzz_axis": "along c"}}}, "ground_state": {"method": "r²SCAN", "program": "dft", "energy_above_hull_meV_per_atom": 60, "magnetic_order": "none"}, "notes_on_the_results": {"notes": ["By Löwdin's projections, Sn's valence shell holds 1.39 s and 2.48 p electrons, of which the p orbital along the axis of Vzz holds 0.91 electrons, and the two across it 0.78 each on average. These counts move charge from anions to cations, so they compare only between sites with like neighbours, and to about 0.03 electron. In our tests an imbalance of under 0.2 electron followed the gradient poorly. In a few test crystals an s electron was worth about +3.6 mm/s of shift, and a p electron −0.4."]}, "run_times": {"this_property": ["r²SCAN single point with electric field gradients (10 atoms, 1,690 k-points): 30 s on 16 vCPUs (AMD EPYC).", "r²SCAN single point with electric field gradients (10 atoms, 784 k-points): 59 s on 4 vCPUs (AMD EPYC).", "r²SCAN single point (10 atoms, 384 k-points): 40 s on 4 vCPUs (AMD EPYC).", "Together these used 15 vCPU-minutes."]}}